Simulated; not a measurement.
{"property": "core-level binding energies and their shifts (XPS)", "surface": "bare amorphous Al₂O₃", "species": "PH3 (phosphine), adsorbed whole. Its P is bonded to 1 Al of the surface. Within the slab 1 Al–O bond formed.", "series": ["Core levels after adsorption of the hydrides of Si, P, S and Cl on bare amorphous Al₂O₃, changing the element", "Core levels after adsorption of PH3 on bare Al₂O₃, changing its form and face", "Core levels after adsorption of PH3 on amorphous Al₂O₃, changing how the surface is ended"], "slab": "The slab was cut from a glass that the learned potential PET-MAD-S 1.6 quenched from the melt, and that r²SCAN+rVV10 relaxed to zero stress. Its lower part is held, and carries three split water molecules. That potential placed the water, and annealed the slab, and r²SCAN+rVV10 then chose among several forms. Here its cell has 36 Al, 57 O, 9 H and P in all, on 1.11 nm², which makes 0.90 of the added species per nm². This is one patch of 1.1 nm² of one glass, whose sites differ from each other and from other patches'.", "definition": "A binding energy is the energy that takes one electron out of that atom's core shell, with the other electrons relaxed and the nuclei held, as in the main line of an X-ray photoelectron spectrum (XPS). It counts from the clean face's vacuum level, with the substrate's own lines held where they are on the clean face, as spectra are aligned in practice. A measured spectrum counts from the sample's Fermi level, and so lies several eV lower, so it's the distances between the lines here, the substrate's included, that compare with one. A shift is this line less the other, so that a positive one is a higher binding energy. Its initial-state part is the change in the depth of the shell's Kohn–Sham level without a hole, and its final-state part is the rest, which is negative where the hole is better screened. Satellites, multiplets and vibrations are left out.", "method": "Plane-wave PAW DFT in VASP 6.6.1, in r²SCAN, HSE06 and PBEsol, all on that one structure, with a cutoff of 450 eV, real-space projectors, Gaussian smearing of 0.05 eV, the Γ point, and the Coulomb kernel cut off across the vacuum. The PAW files are Al_GW, O, H and P_GW. Each energy is the difference of two self-consistent total energies, with and without the hole (ΔSCF). The hole is spherical and has no spin, and the rest of the core is frozen. The runs have no spin. The electron leaves the slab. Our own classical correction turns the thin slab, with a hole in every cell, into a thick solid with one hole. It treats the hole as a charge in a layered dielectric (after Komsa and Pasquarello, Phys. Rev. Lett. 110, 095505, 2013), whose permittivity is the slab's own answer to a field in r²SCAN. With a hole the bands' fillings are held, with few or no empty bands, so VASP's warnings of too few bands and of their order are expected. The energy is minimised until a step gains under 3 meV, or for at most 16 steps (twice, if those still gain over 30), in PBEsol from the ground state's orbitals, and then in each other functional from the last one's. That aims at the state which grows out of the ground state, though where the hole pulls an empty level down, electrons can drift into it. Charges are Bader's, from critic2, and count the hole's own. They're only a rough guide to a shift, since a hole makes its atom's basin swell, and the border between two atoms of one element moves easily. So a species' gain of Bader electrons overstates what the hole draws from the slab, most of all where its atom is bonded to the surface. A bond here is a distance within about 0.4 Å of the sum of two covalent radii.", "scale": "The calculation gives only differences, so each functional is made to match one measured line of each element, which no shift depends on: P 2p3/2 at 137.04 eV in PH3 gas (our estimate from the 136.87 eV of Perry et al., 1974, on a later calibration); Al 2p3/2 at 72.7 eV from the Fermi level in aluminium (as given by Preobrajenski et al., 2021), with HSE06 made to match r²SCAN on AlCl3 gas instead; O 1s at 539.9 eV in H2O gas (as given by Ozaki et al., 2016). ", "known_errors": "Our lab check was on OH, water and small molecules on oxides, half of them on TiO₂. r²SCAN missed 14 measured shifts between two lines of one element in one sample by 0.30 eV on average, or 11% of their mean size (HSE06 by 0.31 eV and PBEsol by 0.29 eV), and by 1.1 at most, and had the right sign in 14 of the 14 of 0.2 eV or more. It missed 4 distances between lines of unlike elements by 0.34 eV on average, or 0.16% (HSE06 by 0.26 eV and PBEsol by 0.53 eV), and by 0.5 at most. That met our own marks. It had no case like this one, with such a species on this sort of substrate, so these values' errors may be larger. The scale of Al is set in a metallic crystal, and carries over to other materials less well. On such scales r²SCAN's binding energies of gases were off from measurements by -0.1 to +0.1 eV for Sn, -1.2 to -0.3 eV for Ti, -1.1 to -0.3 eV for Cr, +0.3 to +0.4 eV for Fe and +0.2 to +0.9 eV for Co (at most 0.3%), and no other element was tested. A distance between such a line and another element's has that error too, and shifts between like compounds should be surer. On the molecules by which we chose the PAW files, r²SCAN's shifts differed on average from those of all-electron PySCF, whose whole core relaxes, by 0.25 eV for P (7%; 6 molecules; 0.10 eV in the final-state part alone), 0.15 eV for Al (6%; 6 molecules; 0.09 eV in the final-state part alone) and 0.03 eV for O (2%; 8 molecules; 0.05 eV in the final-state part alone). In tests on a few insulators and semiconductors, a line moved by 0.03 eV on average and 0.16 at most with the holes twice as far apart, at the same coverage (21 holes, in PBEsol); by 0.03 eV on average and 0.10 at most with a thicker slab (9 holes, in PBEsol); by 0.01 eV on average and 0.08 at most with a finer k-mesh (15 holes, in PBEsol); by 0.03 eV on average and 0.13 at most with a cutoff of 600 eV and exact projectors (9 holes, in r²SCAN). Between our thin slabs of one compound, the distance of the substrate's own lines from each other varies by up to about 0.4 eV (0.7 in SrTiO₃). No shift of a surface species from a free molecule was checked against measurements, and such a one also has the error of the face's vacuum level. The lines are for this coverage, and include the field of the species in the other cells. In three PBEsol tests outside metals, a quarter of the coverage moved a line by 0.14 to 0.37 eV, or 14 to 27% of the species' change to the vacuum level. A line also depends on its structure: bonds 0.02 Å shorter moved one molecule's Hf 4f by 0.22 eV.", "substrate": {"about": "Its own lines are of a hole on one atom near the clean slab's middle, which is only 4 Å under its outermost atoms, moved by their initial-state shifts to the mean of that element's atoms there.", "binding_energy_eV": {"Al 2p3/2": {"r²SCAN": 80.01, "HSE06": 79.96, "PBEsol": 79.77}, "O 1s": {"r²SCAN": 536.87, "HSE06": 536.83, "PBEsol": 536.89}}, "standard_deviation_of_those_atoms'_levels_in_r²SCAN_eV": {"Al": 0.31, "O": 0.49}, "electronic_permittivity_in_the_slab's_middle_in_r²SCAN": 2.8, "change_of_the_vacuum_level_from_the_clean_face's_in_r²SCAN_eV": -0.9}, "lines": [{"line": "P 2p3/2", "atom": "P1", "which_is": "P in PH3, bonded to 3 H, and to Al of the surface", "atoms_like_it_with_itself": 1, "bond_lengths_ang": {"H": [1.4, 1.41, 1.41], "surface Al": [2.59]}, "height_over_the_clean_face's_outermost_heavy_atom_ang": 0.8, "binding_energy_eV": {"r²SCAN": 137.97, "HSE06": 138.02, "PBEsol": 137.84}, "shifts": [{"from": "free PH3's P bonded to 3 H", "eV": {"r²SCAN": 0.93, "HSE06": 0.98, "PBEsol": 0.8}, "initial-state_part_in_r²SCAN_eV": 2.27, "final-state_part_in_r²SCAN_eV": -1.34}], "in_r²SCAN": {"bader_charge_without_and_with_the_hole_e": [1.37, 0.22], "species'_gain_of_bader_electrons_with_the_hole": 0.18, "correction_for_the_hole's_images_already_included_eV": 2.91}}, {"line": "Al 2p3/2", "atom": "Al2", "which_is": "surface Al bonded to 4 O, and to P of the species", "atoms_like_it_with_itself": 1, "bond_lengths_ang": {"O": [1.72, 1.78, 1.83, 1.88], "species P": [2.59]}, "height_over_the_clean_face's_outermost_heavy_atom_ang": -1.2, "binding_energy_eV": {"r²SCAN": 80.22, "HSE06": 80.19, "PBEsol": 79.99}, "shifts": [{"from": "the substrate's own line", "eV": {"r²SCAN": 0.21, "HSE06": 0.22, "PBEsol": 0.22}, "initial-state_part_in_r²SCAN_eV": 0.22, "final-state_part_in_r²SCAN_eV": -0.01}], "in_r²SCAN": {"bader_charge_without_and_with_the_hole_e": [2.46, 2.79], "correction_for_the_hole's_images_already_included_eV": 2.63}}, {"line": "O 1s", "atom": "O3", "which_is": "surface O bonded to 3 Al", "atoms_like_it_with_itself": 1, "bond_lengths_ang": {"Al": [1.71, 1.78, 2.04]}, "height_over_the_clean_face's_outermost_heavy_atom_ang": -1.3, "binding_energy_eV": {"r²SCAN": 537.37, "HSE06": 537.34, "PBEsol": 537.39}, "shifts": [{"from": "the substrate's own line", "eV": {"r²SCAN": 0.5, "HSE06": 0.51, "PBEsol": 0.5}, "initial-state_part_in_r²SCAN_eV": 0.51, "final-state_part_in_r²SCAN_eV": -0.01}], "in_r²SCAN": {"bader_charge_without_and_with_the_hole_e": [-1.65, -0.93], "correction_for_the_hole's_images_already_included_eV": 2.6}}, {"line": "Al 2p3/2", "atom": "Al4", "which_is": "surface Al bonded to 5 O", "atoms_like_it_with_itself": 1, "bond_lengths_ang": {"O": [1.78, 1.8, 1.82, 1.87, 2.04]}, "height_over_the_clean_face's_outermost_heavy_atom_ang": -2.4, "binding_energy_eV": {"r²SCAN": 80.27, "HSE06": 80.23, "PBEsol": 80.03}, "shifts": [{"from": "the substrate's own line", "eV": {"r²SCAN": 0.26, "HSE06": 0.26, "PBEsol": 0.25}, "initial-state_part_in_r²SCAN_eV": 0.13, "final-state_part_in_r²SCAN_eV": 0.13}], "in_r²SCAN": {"bader_charge_without_and_with_the_hole_e": [2.5, 2.96], "correction_for_the_hole's_images_already_included_eV": 2.51}}], "agreement_of_the_functionals": {"shifts_whose_sign_they_agree_on": 4, "shifts_whose_sign_they_disagree_on": 0, "their_mean_span": "0.06 eV, or 12% of the shifts' mean size"}, "clean_face's_top_atoms'_binding_energies_in_r²SCAN_eV": ["O bonded to 3 Al, 0.7 Å deep: 536.45", "O bonded to 3 Al, 1.3 Å deep: 537.56", "Al bonded to 4 O, 1.8 Å deep: 80.06", "O bonded to 2 Al, 1.2 Å deep: 535.84", "O bonded to 2 Al, 0.9 Å deep: 536.95", "Al bonded to 5 O, 0.9 Å deep: 79.80", "Al bonded to 5 O, 2.2 Å deep: 80.39", "Al bonded to 3 O, 0.5 Å deep: 79.98"], "structure": {"about": "In Å, with z along the outward normal. The atoms with lines are numbered, and the rest of the species and the slab's nearest atoms follow.", "cell_ang": [[10.363, 0.0, 0.0], [-0.074, 10.699, 0.0], [0.0, 0.0, 23.0]], "atoms": ["P1 0.00 0.00 0.00", "Al2 1.57 0.48 -2.00", "O3 1.99 -1.24 -2.13", "Al4 3.64 -0.84 -3.26", "H 0.73 0.15 1.20", "H -1.06 0.88 0.26", "H -0.62 -1.23 0.28", "Al 0.84 -2.22 -2.93", "O 1.55 2.15 -1.54", "O 3.21 0.80 -2.74", "O 4.07 -2.59 -3.39", "O 2.64 -0.77 -4.76", "O 5.48 -0.69 -3.59", "O 0.40 0.59 -3.47", "Al 2.73 2.50 -3.05", "O -1.07 2.53 -2.01", "Al 5.78 -2.45 -4.24", "O 1.48 -3.84 -3.20", "Al 3.44 -1.55 -6.20", "O 0.13 -1.78 -4.53", "Al -1.26 1.12 -3.07", "O -2.18 -0.32 -2.36", "O -0.69 -2.88 -2.33", "Al 0.96 -0.29 -4.94", "Al 3.03 -3.83 -4.04", "Al 6.65 0.48 -3.07", "Al 0.58 3.63 -1.81", "Al -2.27 -2.09 -2.57", "O 5.22 -2.20 -5.98", "O 2.89 -3.22 -5.68", "O 1.38 3.73 -3.45"]}, "run_times": ["the ground state of a slab in VASP, in PBEsol and then r²SCAN and then HSE06, with its answer to a field (103 atoms): 947 s on 16 vCPUs (AMD EPYC).", "a core hole of a slab in VASP, in PBEsol and then r²SCAN and then HSE06, 4 runs (103 atoms): 243 to 412 s each on 16 vCPUs (AMD EPYC, Intel Xeon)."]}